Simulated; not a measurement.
{"formula": "MnGe2F6", "space_group": "C2/c", "property": "magnetic ground state among collinear orders", "method": {"name": "r²SCAN+U+rVV10 (U = 1.7 eV on Mn)", "program": "dft", "known_error": "On oxides and halides with a U in our tests, it told rightly whether a magnet has a net moment or is an antiferromagnet in 158 of 184, missed measured ordered moments by 0.3 μB on average, and gave an order to 10 of 11 that really have none. Its competing phases and elements may have used any of our builds. Put on one zero, their energies agreed within 0.13 meV per atom in nine of ten, but about one magnetic run in fifty ended in another state."}, "notes": ["The moments are spins alone, and a site's is that within a sphere whose radius is about 0.4 of its atom's shortest bond.", "In our tests on five chlorides and bromides, the gap in r²SCAN with a U was up to 1.5 eV too narrow. We have tested no fluoride, whose gap may be several eV too narrow."], "caution": "Some of these results are doubtful; see the notes after them.", "values": {"magnetic_order": "antiferromagnetic", "kind_of_order_is_decided_in_this_method": true, "net_moment_μB_per_formula_unit": 0.0, "site_moments_μB": {"Mn": [4.25, -4.25]}, "list_of_orders": [{"order": "the ground state's order (spins opposed in all of the Mn–Mn pairs at 4.27 Å, all at 5.12 Å and none at 6.90 Å)", "energy_meV_per_magnetic_atom": -0.7}, {"order": "spins opposed in all of the Mn–Mn pairs at 4.27 Å, half at 5.12 Å and half at 6.90 Å", "energy_meV_per_magnetic_atom": -0.6}, {"order": "spins opposed in half of the Mn–Mn pairs at 4.27 Å, none at 5.12 Å and half at 6.90 Å", "energy_meV_per_magnetic_atom": -0.5}, {"order": "spins opposed in half of the Mn–Mn pairs at 4.27 Å, half at 5.12 Å and all at 6.90 Å", "energy_meV_per_magnetic_atom": -0.4}, {"order": "parallel spins", "energy_meV_per_magnetic_atom": 0}]}, "structure": {"cell": {"a": 10.604, "b": 8.839, "c": 8.256, "beta": 133.3}, "sites": [["Mn", "4e", 0, -0.0613, 0.25], ["Ge", "8f", 0.1833, 0.4144, 0.2997], ["F", "8f", 0.1113, 0.1303, 0.6283], ["F", "8f", 0.1904, 0.1217, 0.3971], ["F", "8f", 0.2673, 0.3886, 0.9139]], "relaxed_in": "r²SCAN+U+rVV10 (U = 1.7 eV on Mn)", "starting_structure": "a calculated one from the Alexandria database"}, "ground_state": {"method": "r²SCAN+U+rVV10", "program": "dft", "energy_above_hull_meV_per_atom": 113}, "notes_on_the_results": {"notes": ["By their coarse meshes of k-points, the list's energies can be several meV off.", "The lowest orders that were compared lie within 1 meV per magnetic atom of each other, so in this method the crystal would order only below about 10 K, if at all, unless other pairs of spins couple more strongly.", "In a separate calculation of its elastic constants at 0 K, a strain lowered the structure's energy, so it came out mechanically unstable. These values are for it undistorted.", "The crystal's relaxation moved far from the starting structure.", "Started from a learned potential's guess instead, DFT relaxes the crystal into another form, with space group C2/c and 17.07 Å³ per atom, which is 22 meV per atom lower. That form is antiferromagnetic, with moments of up to 4.28 μB within atomic spheres.", "Another structure of this formula, one built by analogy with a form of MnGe₂O₆, in space group P2_1/c, lies 56 meV per atom below the crystal.", "Spins are opposed in all of the Mn–Mn pairs at 4.27 Å and in all at 5.12 Å. The spins form alternating (001) layers, 3.0 Å apart.", "This is the lowest state found from 15 collinear starts. The list's distances and energies, per Mn, are from rougher runs with fewer k-points, on the structure relaxed from parallel spins. With the full k-points, and relaxed only where that promised a gain, this state lies 0.7 meV per Mn below parallel spins. Relaxing this order promised next to no gain, so its structure is the one to which the parallel start relaxed. The list leaves out further states, from −0.4 up."]}}